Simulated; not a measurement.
{"formula": "PrRhIn", "space_group": "P-62m", "property": "relaxed structure and formation energy", "method": {"name": "r²SCAN", "program": "our DFT code", "known_error": "On compounds of trivalent lanthanides with 4f in the core in our tests, it missed measured volumes by 1.5% and five formation enthalpies by 0.1 eV per atom on average. Its competing phases and elements may have used one too. Put on one zero, their energies agreed within 0.13 meV per atom in nine of ten, but about one magnetic run in fifty ended in another state."}, "notes": ["A learned potential took the relaxation's first steps, and DFT finished it. No distortion of lower symmetry was looked for, except any that an order of spins or orbitals brings, so the crystal may be unstable against one.", "The hull is built from a list of measured and predicted phases of these elements, in the same method. Most of those were relaxed by a learned potential and then loosely by DFT, which in a few left the potential's cell as it was.", "The states at the Fermi level are averaged over about 0.1 eV.", "A label such as Rh1 counts that element's sites, in the structure's order.", "The formation energy is relative to double hcp Pr, fcc Rh and tetragonal In.", "A real form can lie above another if it is made at high pressure or temperature. DFT can also misrank two forms, as r²SCAN puts rutile above anatase, and hcp Co above bcc.", "Pr is calculated as trivalent, with its 4f electrons held in the core, so their moment and levels are left out. Its PAW file is pslibrary's, regenerated with an added f projector that was set by agreement with VASP.", "Holding 4f in the core leaves false steps in formation energy from one lanthanide to the next. The energy above the hull mostly cancels these steps. A frozen 4f shell overstates the lanthanides' contraction. In our r²SCAN tests against measured cells, insulators' volumes were typically 2% too large with Pr or Nd and 1 to 2% too small with Dy to Tm, against 0.5% too large with Y, La or Lu."], "structure": {"cell": {"a": 7.628, "c": 4.064}, "sites": [["Pr", "3f", 0.4117, 0, 0], ["Rh", "1a", 0, 0, 0], ["Rh", "2d", "1/3", "2/3", 0.5], ["In", "3g", 0.7517, 0, 0.5]], "relaxed_in": "r²SCAN", "before_relaxation": {"source": "a calculated one from the Materials Project", "space_group": "P-62m", "cell": {"a": 7.613, "c": 4.08}, "sites": [["Pr", "3f", 0.411, 0, 0], ["Rh", "1a", 0, 0, 0], ["Rh", "2d", "1/3", "2/3", 0.5], ["In", "3g", 0.7514, 0, 0.5]]}}, "values": {"formation_energy_eV_per_atom": -0.773, "energy_above_hull_meV_per_atom": 7, "band_gap_eV": 0.0, "states_at_fermi_level_per_eV_per_atom": 0.73, "unenhanced_sommerfeld_coefficient_mJ_per_K2_per_mol_of_atoms": 1.73, "density_g_per_cm3": 8.72, "volume_Å3_per_atom": 22.75, "magnetic_order_without_4f_moments": "none", "dimensions_of_bonding": 3, "is_polar": false, "nearest_neighbours_Å": {"Rh–In": 2.78, "Pr–Rh": 3.07}, "neighbours": {"Pr": "5 Rh (4 at 3.07 and 1 at 3.14 Å) and 6 In (2 at 3.29 and 4 at 3.41 Å)", "Rh1": "6 In at 2.78 Å and 3 Pr at 3.14 Å", "Rh2": "3 In at 2.92 Å and 6 Pr at 3.07 Å", "In": "4 Rh (2 at 2.78 and 2 at 2.92 Å), 2 In at 3.28 Å and 6 Pr (2 at 3.29 and 4 at 3.41 Å)"}, "shortest_distances_of_other_pairs_Å": {"Pr–Pr": 3.99}, "lowest_mixture_of_other_formulas": [{"formula": "Pr2Rh2In", "space_group": "C2/c", "share_of_atoms": 0.556, "formation_energy_eV_per_atom": -0.743, "structure_is_from": "Alexandria"}, {"formula": "PrRhIn2", "space_group": "Cmcm", "share_of_atoms": 0.444, "formation_energy_eV_per_atom": -0.717, "structure_is_from": "the Materials Project"}], "energy_above_that_mixture_meV_per_atom": -41}, "notes_on_the_results": {"notes": ["The crystal lies 7 meV per atom above another structure of this formula, one built by analogy with a form of PrRhAl, in space group Pnma. That structure has a formation energy of −0.780 eV per atom and 22.7 Å³ per atom, and is listed with 12 atoms in its primitive cell. On its own mesh of k-points, that structure's gap is zero in r²SCAN.", "The relaxed crystal is itself among the listed phases, one from the Materials Project, and the Materials Project or the COD lists a sample in its space group.", "No lower state came from starting with parallel or opposed spins."]}, "run_times": {"relaxation_and_ground_state": ["The learned potential PET-OMat, first guess at the structure, which DFT may not use (9 atoms): 7 s on 4 vCPUs (AMD EPYC).", "Our DFT code, r²SCAN single point, 10 runs (9 atoms): from 12 s (225 k-points, light settings) to 27 s (588 k-points) on 4 vCPUs (AMD EPYC), summing to 2.8 min.", "Our DFT code, r²SCAN single point, 3 runs (18 atoms, spin-polarised, light settings): from 17 s (5×5×5 k-mesh) to 37 s (162 k-points) on 16 vCPUs (AMD EPYC), summing to 71 s.", "Our DFT code, r²SCAN relaxation (9 atoms, 225 k-points, 4 steps): 21 s on 4 vCPUs (AMD EPYC).", "Our DFT code, r²SCAN relaxation (9 atoms, 588 k-points, 5 steps): 13 s on 16 vCPUs (AMD EPYC).", "Our DFT code, r²SCAN single point with band energies (9 atoms, 250 k-points, bands at 120 k-points): 12 s on 16 vCPUs (AMD EPYC).", "Together these used 39 vCPU-minutes."]}}